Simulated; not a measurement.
{"formula": "K7SrY2B15O30", "space_group": "R32", "property": "elastic stiffness", "method": {"name": "r²SCAN, from the stresses under strains of about 1% with the atoms relaxed, at 0 K", "program": "dft", "known_error": "In our tests of r²SCAN on semiconductors and insulators without moments, the bulk modulus was typically 6% from the measured one (167 crystals), and the shear modulus 4%, mostly too high (57)."}, "notes": ["The constants are the independent ones, in Voigt's notation, with x along a and y in the plane of a and b.", "The first three moduli are a polycrystal's, as Hill's means of Reuss's and Voigt's bounds, and they give the sound speeds and the Debye temperature. The hydrostatic bulk modulus is a single crystal's, in the limit of zero pressure. The minimum conductivity is Cahill's estimate of what vibrations alone would carry in the same solid fully disordered, at high temperature, and isn't the crystal's.", "An elastically stable crystal can still have unstable vibrations.", "The remaining notes are on the crystal's structure and ground state.", "The gap in r²SCAN is typically 20 to 30% too narrow, by our tests."], "caution": "Some of these results are doubtful; see the notes after them.", "structure": {"cell": {"a": 13.114, "c": 15.404}, "sites": [["K", "3a", 0, 0, 0], ["K", "9d", 0.4875, 0, 0], ["K", "9e", 0.4641, 0, 0.5], ["Sr", "3b", 0, 0, 0.5], ["Y", "6c", 0, 0, 0.2735], ["B", "9d", 0.7473, 0, 0], ["B", "18f", 0.0799, 0.548, 0.2821], ["B", "18f", 0.0987, 0.871, 0.1326], ["O", "18f", 0.0035, 0.8148, 0.0776], ["O", "18f", 0.0062, 0.476, 0.2155], ["O", "18f", 0.0369, 0.5985, 0.3391], ["O", "18f", 0.0429, 0.1442, 0.6223], ["O", "18f", 0.0609, 0.1639, 0.1983]], "relaxed_in": "r²SCAN", "starting_structure": "a measured one from the Crystallography Open Database"}, "values": {"bulk_modulus_GPa": 46.5, "shear_modulus_GPa": 16.6, "young_modulus_GPa": 44.5, "poisson_ratio": 0.34, "elastically_stable": true, "elastic_constants_GPa": {"C11": 66.4, "C12": 29.9, "C13": 38.2, "C33": 76.8, "C44": 33.8, "C14": 20.0}, "density_g_per_cm3": 2.56, "hydrostatic_bulk_modulus_GPa": 46.1, "bulk_modulus_bounds_GPa": [46.1, 46.9], "shear_modulus_bounds_GPa": [9.2, 24.0], "universal_anisotropy_index": 8.1, "bulk_over_shear_modulus": 2.8, "young_moduli_along_x_y_z_GPa": [21.0, 21.0, 46.5], "linear_compressibilities_along_x_y_z_per_TPa": [8.62, 8.62, 4.44], "longitudinal_sound_speed_km_per_s": 5.17, "transverse_sound_speed_km_per_s": 2.54, "mean_sound_speed_km_per_s": 2.86, "debye_temperature_K": 354, "minimum_lattice_thermal_conductivity_W_per_m_K": 0.99}, "ground_state": {"method": "r²SCAN", "program": "dft", "energy_above_hull_meV_per_atom": 1, "magnetic_order": "none"}, "notes_on_the_results": {"notes": ["The crystal is so anisotropic that its polycrystal's shear modulus, and what follows from that, is only a rough guide."]}, "run_times": {"this_property": ["r²SCAN relaxation in a fixed cell for the elastic constants, 5 runs (55 atoms, 32 k-points): from 43 s (3 steps) to 94 s (6 steps) on 16 vCPUs, summing to 6.5 min."]}}